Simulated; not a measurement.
{"formula": "SrCuSeF", "space_group": "P4/nmm", "property": "point defect", "of": {"defect": "La on Sr's site"}, "method": {"name": "HSE06 supercell at one k-point, with the atoms held where r²SCAN left them after a search in PBEsol, and corrected for its size", "program": "VASP 6.6.1, with our DFT code for the band gap and the permittivities, and pydefect 0.10.1 for the correction", "known_error": "Twenty donors' levels were 0.13 eV from measured ones on average, but the eight deeper than 0.1 eV were 0.3 off and the worst 1.2."}, "notes": ["Charges from +1 to −1 were calculated, in a supercell of 64 atoms whose images lie 11.5 Å apart. There, at one mean-value k-point, away from Γ, VASP relaxed seven defect structures with PBEsol, and then, with r²SCAN, the best at each charge that the defect held. A relaxation stops, often at its first step in the second functional, once it is predicted to gain under 4 meV more in the first or 8 meV in the second, and that gain is counted. One that runs out of steps may have up to 50 meV left. The size correction (after Kumagai and Oba) uses a static permittivity of 11.5 to 12.7 by axis.", "Only the nearest neighbours are listed, so longer bonds may be left out.", "The remaining notes are on the crystal's structure and ground state.", "r²SCAN puts Cu's and Ag's filled d levels too high, so such a compound's gap is typically 0.6 to 1.1 eV too narrow, and can close."], "caution": "Some of these results are doubtful; see the notes after them.", "values": {"host_band_gap_eV": 2.49, "stable_charges": null, "transition_levels": [{"charges": "+1/0", "above_valence_band_eV": null, "below_conduction_band_eV": null}]}, "structure": {"origin_choice": 2, "cell": {"a": 4.05, "c": 8.846}, "sites": [["Sr", "2c", 0.25, 0.25, 0.3392], ["Cu", "2a", 0.75, 0.25, 0], ["Se", "2c", 0.25, 0.25, 0.8318], ["F", "2b", 0.75, 0.25, 0.5]], "relaxed_in": "r²SCAN", "starting_structure": "a calculated one from the Materials Project"}, "ground_state": {"method": "r²SCAN", "program": "our DFT code", "energy_above_hull_meV_per_atom": 0, "magnetic_order": "none"}, "notes_on_the_results": {"notes": ["VASP then ran HSE06 on two of the defect's structures and on the perfect cell, with the atoms held. Those are the states that were stable in r²SCAN or might become so, with any other spin that lay lowest in PBEsol but that neither of the two could hold, and the hybrid hasn't tested any other charge. The valence-band top is the perfect cell's highest level, moved by r²SCAN's step from its k-point to the true top, and the gap of 2.5 eV is HSE06's by our DFT code.", "The study in r²SCAN has these doubts. At a charge of 0 the electron settles on La, whose empty 4f levels r²SCAN puts too low, so that charge's energy and levels aren't settled. The hybrid ran only on its structures, so a level beside a charge of 0 isn't settled here either.", "As the Fermi level rises through the gap, the defect's charge seems to go from +1 to 0. (+1/0) isn't settled: at a charge of 0, the study in r²SCAN, with self-interaction taken out, traps its electron, and the hybrid binds it less than that study does, and by under 0.6 eV if at all, on a structure from that study. It isn't known whether the defect can turn negative.", "Counting from the valence-band top, the study from r²SCAN's energies, in the same gap, has (+1/0) at 2.14 eV. That study's energy at a charge of 0 isn't plain r²SCAN's, whose self-interaction tends to spread a carrier. The trapped electron's energy is taken from its orbital, as calculated in the same structure without that carrier. Not all of that study's levels are settled.", "At a charge of +1, it has 4 F at 2.46 Å and 4 Se at 3.15 to 3.19 Å, where Sr had 4 F at 2.47 Å and 4 Se at 3.24 Å.", "With self-interaction taken out, the study in r²SCAN traps an electron 0.35 eV from the conduction-band bottom, at a charge of 0. Methods can differ by half an eV or more on such a carrier, even on one structure.", "Where La has a partly filled d or f shell, its levels are less sure, since its structures and spins come from semilocal functionals, and a hybrid too can misplace such a shell. At a charge of −1 the extra electrons spread widely from each of the search's usual starting structures that settled in PBEsol, whose conduction band lies too low. So two distorted starting structures were relaxed again at a k-point where that band lies 0.41 eV higher. None gave a settled structure with those electrons localised in the gap. A DX centre isn't ruled out.", "These further numbers aren't settled. A state at a charge of 0 isn't counted, since a carrier is bound less than in r²SCAN with its self-interaction taken out. If it is counted, then by HSE06's own states, at +1 and 0, (+1/0) lies 0.26 eV inside the conduction band.", "No starting structure put a second electron into the first one's distortion, so a state with two may lie lower than any here, which would deepen its level or add one.", "HSE06 often makes so wide a gap too narrow, by a few tenths of an eV or, in the widest, by over 2 eV, so levels may lie further from one edge or both than is given, and one just inside the true gap may be missed."]}, "run_times": {"this_property": ["Our DFT code, r²SCAN single point (8 atoms, 64 k-points): 6 s on 4 vCPUs (AMD EPYC).", "Our DFT code, HSE06 single point (8 atoms, 64 k-points): 15 s on 16 vCPUs (AMD EPYC).", "Our DFT code, r²SCAN single point with band energies (8 atoms, 128 k-points, bands at 4 k-points): 8 s on 4 vCPUs (AMD EPYC).", "Our DFT code, r²SCAN DFPT Γ-point phonons, permittivity and Born charges with their ground state (8 atoms, 100 k-points, further k-points of its own for the field's response): 36 s on 16 vCPUs (AMD EPYC).", "pydefect, finite-size charge corrections, 13 runs: 2 to 5 s each on 4 vCPUs, summing to 36 s.", "Its runs, timed or not, include those on the perfect crystal, and the semilocal search for the defect's structures."]}}